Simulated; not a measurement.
{"formula": "Na3MnSb2Se6", "space_group": "C2/m", "property": "plasma frequency and Fermi velocity", "method": {"name": "r²SCAN", "program": "The DFT code and BoltzTraP2 26.3.1", "known_error": "In our tests on 28 metals, its plasma frequencies missed the measured ones by 13% in the median and were mostly too high, most of all in the magnets Fe and FeSn, at 1.7 and 2.6 times the measured."}, "notes": ["BoltzTraP2 interpolated the bands from 553 irreducible k-points. The sums over the Fermi surface are at 300 K, without spin–orbit coupling. The plasma frequency is Drude's, unscreened. All electrons are taken to have one mean free path λ, which isn't calculated. Correlations that make electrons heavier are left out.", "These are the figures of the magnetic order that is given, and can change much with that order.", "The remaining notes are on the crystal's structure and ground state.", "Without a U, r²SCAN can turn an insulating sulfide or selenide with moments into a metal, as r²SCAN did GaV₄S₈ in our tests, though most such metals had no gap in HSE06 either.", "r²SCAN can give a metal moments that are too large, or that the real one lacks, and can choose the wrong order."], "caution": "The crystal's structure or ground state is in some doubt; see the notes after the results.", "values": {"plasma_frequency_eV": 1.8, "rms_fermi_velocity_1e5_m_per_s": 2.55, "resistivity_times_mean_free_path_1e-16_ohm_m2": 41.5, "lowest_plasma_frequency_eV": 1.03, "highest_plasma_frequency_eV": 2.08, "resistivity_times_mean_free_path_along_best_axis_1e-16_ohm_m2": 31.8, "resistivity_times_mean_free_path_along_worst_axis_1e-16_ohm_m2": 103, "spin_polarisation_of_current_percent": 27}, "structure": {"cell": {"a": 6.95, "b": 12.036, "c": 7.361, "beta": 108.39}, "sites": [["Na", "2a", 0, 0, 0], ["Na", "4g", 0, 0.3255, 0], ["Mn", "2d", 0, 0.5, 0.5], ["Sb", "4h", 0, 0.1658, 0.5], ["Se", "4i", 0.254, 0, 0.7272], ["Se", "8j", 0.2349, 0.3394, 0.7235]], "relaxed_in": "r²SCAN", "starting_structure": "a calculated one from the Alexandria database"}, "ground_state": {"method": "r²SCAN", "program": "dft", "energy_above_hull_meV_per_atom": 35, "magnetic_order": "ferromagnetic", "kind_of_order_is_decided_in_this_method": false}, "notes_on_the_results": {"notes": ["The plasma frequency is 1.03 eV at 4° from the normal to the ab plane and 2.08 across that direction, with a root mean square of 1.80.", "The resistivity times λ is 31.8 × 10⁻¹⁶ Ω m² at 4° from a, 32.2 along b and 103 at 4° from the normal to the ab plane, with a harmonic mean of 41.5.", "The mean plasma frequency is 1.43 eV for the majority spin and 1.09 eV for the minority spin, which add in squares. In these sums the two spins have 0.32 and 0.14 states per eV and atom, with root-mean-square velocities of 2.45 and 2.77 × 10⁵ m/s. With one relaxation time, the current's spin polarisation is 27%, in favour of the majority spin.", "The remaining notes are on the crystal's structure and ground state.", "The magnetic order is undecided, since the lowest states are too close to rank with confidence.", "The ground state's Fermi level lies about 0.3 eV below a gap of about 1.4 eV, with 1 hole between them for every 12 atoms."]}, "run_times": {"this_property": ["r²SCAN single point with band energies, 5 runs (12 atoms, 288 k-points, spin-polarised): from 44 s (bands at 84 k-points) to 1.9 min (bands at 320 k-points) on 16 vCPUs (Intel Xeon), summing to 7.5 min.", "BoltzTraP2, band interpolation and Boltzmann transport, 3 runs (12 atoms, 6 bands): from 3 s (84 irreducible k-points) to 5 s (553 irreducible k-points) on 4 vCPUs (AMD EPYC), summing to 12 s.", "Together these used 2.0 vCPU-hours."]}}